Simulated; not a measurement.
{"formula": "NiPt", "space_group": "R-3m", "property": "relaxed structure and formation energy", "method": {"name": "r²SCAN", "program": "dft", "known_error": "On magnetic metals in our tests, it missed measured formation enthalpies by 0.08 eV per atom and volumes by 2% on average. Its competing phases and elements may have used one too. Put on one zero, their energies agreed within 0.13 meV per atom in nine of ten, but about one magnetic run in fifty ended in another state."}, "notes": ["A learned potential took the relaxation's first steps, and DFT finished it. No distortion of lower symmetry was looked for, except any that an order of spins or orbitals brings, so the crystal may be unstable against one.", "The values with spin–orbit coupling rest on a further run, with no atom moved and the spins started along c. All the others leave it out.", "The hull is built from a list of measured and predicted phases of these elements, in the same method. Most of those were relaxed by a learned potential and then loosely by DFT, which in a few left the potential's cell as it was.", "In our tests the cohesive energies of 22 transition metals missed by 0.4 eV per atom on average, and a compound carries its elements' errors in proportion.", "The states at the Fermi level are averaged over about 0.1 eV.", "The formation energy is relative to ferromagnetic fcc Ni and fcc Pt.", "The relaxed crystal is itself among the listed phases, one from the Materials Project.", "r²SCAN can give a metal moments that are too large, or that the real one lacks, and can choose the wrong order."], "values": {"formation_energy_eV_per_atom": -0.112, "energy_above_hull_meV_per_atom": 20, "cohesive_energy_eV_per_atom": 5.28, "band_gap_eV": 0.0, "states_at_fermi_level_per_eV_per_atom": 0.61, "unenhanced_sommerfeld_coefficient_mJ_per_K2_per_mol_of_atoms": 1.44, "density_g_per_cm3": 15.74, "volume_Å3_per_atom": 13.39, "magnetic_order": "ferromagnetic", "kind_of_order_is_decided_in_this_method": true, "net_moment_μB_per_formula_unit": 1.14, "formation_energy_with_spin_orbit_eV_per_atom": -0.105, "band_gap_with_spin_orbit_eV": 0.0, "states_at_fermi_level_with_spin_orbit_per_eV_per_atom": 0.64, "dimensions_of_bonding": 3, "is_polar": false, "nearest_neighbours_Å": {"Ni–Pt": 2.63}, "neighbours": {"Ni": "6 Pt at 2.63 Å and 6 Ni at 2.70 Å [cuboctahedron]", "Pt": "6 Ni at 2.63 Å and 6 Pt at 2.70 Å [cuboctahedron]"}, "lowest_mixture_of_other_formulas": [{"formula": "Ni4Pt3", "space_group": "Immm", "share_of_atoms": 0.636, "formation_energy_eV_per_atom": -0.113, "structure_is_from": "Alexandria"}, {"formula": "Ni3Pt5", "space_group": "P4/mmm", "share_of_atoms": 0.364, "formation_energy_eV_per_atom": -0.125, "structure_is_from": "Alexandria"}], "energy_above_that_mixture_meV_per_atom": 6}, "measured": ["Measured on Pt0.5Ni0.5 (alloy, disordered fcc, Fm-3m): Sommerfeld coefficient 12.81 mJ/(K²·mol of atoms) (polycrystal, disordered, low-temperature specific heat).", "Measured on Pt0.5Ni0.5 (alloy, disordered fcc, Fm-3m): band gap 0 eV (a metal, no gap).", "Measured on NiPt (P4/mmm): formation enthalpy -19 kJ/mol (298 K, calorimetry).", "Measured on NiPt (disordered, Fm-3m): saturation moment per atom 0.25 μB (disordered, vibrating sample magnetometer)."], "structure": {"cell": {"a": 2.702, "c": 12.707}, "sites": [["Ni", "3a", 0, 0, 0], ["Pt", "3b", 0, 0, 0.5]], "relaxed_in": "r²SCAN", "before_relaxation": {"source": "a calculated one from the Materials Project", "space_group": "R-3m", "cell": {"a": 2.707, "c": 12.689}, "sites": [["Ni", "3a", 0, 0, 0], ["Pt", "3b", 0, 0, 0.5]]}}, "notes_on_the_results": {"notes": ["The crystal lies 20 meV per atom above another structure of this formula, one from the Materials Project in space group P4/mmm. That structure has a formation energy of −0.132 eV per atom and 13.1 Å³ per atom, and is listed with 2 atoms in its primitive cell. On its own mesh of k-points, that structure's gap is zero in r²SCAN. The Materials Project or the COD lists a sample in that space group."]}, "run_times": {"relaxation_and_ground_state": ["The learned potential PET-OMat, first guess at the structure, which DFT may not use (2 atoms): 7 s on 4 vCPUs (AMD EPYC).", "r²SCAN single point, 8 runs: from 5 s (2 atoms, 432 k-points, spin-polarised) to 19 s (8 atoms, 784 k-points, spin-polarised, light settings) on 4 vCPUs (AMD EPYC), summing to 80 s.", "r²SCAN single point, 5 runs (spin-polarised, light settings): from 10 s (4 atoms, 1,568 k-points) to 18 s (8 atoms, 800 k-points) on 16 vCPUs (AMD EPYC), summing to 66 s.", "r²SCAN relaxation, 2 runs (spin-polarised, 5 steps): 11 s (4 atoms, 784 k-points) and 17 s (2 atoms, 4,000 k-points) on 4 vCPUs (AMD EPYC).", "r²SCAN relaxation, 4 runs (spin-polarised): from 12 s (4 atoms, 768 k-points, 5 steps) to 42 s (4 atoms, 3,960 k-points, 6 steps) on 16 vCPUs (AMD EPYC), summing to 89 s.", "r²SCAN single point with band energies (2 atoms, 8,788 k-points, bands at 836 k-points, spin-polarised): 36 s on 4 vCPUs (AMD EPYC).", "r²SCAN single point with density of states (2 atoms, 5,324 k-points, spin-polarised): 21 s on 4 vCPUs (AMD EPYC).", "r²SCAN+SOC single point with density of states (2 atoms, 5,324 k-points): 37 s on 16 vCPUs (AMD EPYC).", "Together these used 63 vCPU-minutes."]}}